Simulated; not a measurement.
{"formula": "SrPbSiS4", "space_group": "P2_1/m", "property": "refractive index and optical absorption", "method": {"name": "r²SCAN+rVV10 by independent particles, moved to HSE06's gap, without excitons, local fields, phonons or spin–orbit coupling", "program": "dft", "known_error": "In our tests on 54 crystals with direct gaps over 1.2 eV, it missed the refractive index measured below the gap by 3% on average, while Abbe numbers were about a quarter too high, and absorption near the edge was often only half the measured."}, "notes": ["If p, d or f levels of Pb form a band edge, spin–orbit coupling mixes them, which can brighten a weak or forbidden transition, though not one that parity forbids, and can shrink the spread between polarisations.", "The onsets share the error of HSE06's gap. In our tests on 56 compounds of Tl, Pb or Bi, HSE06 without spin–orbit coupling missed the measured gap by 0.5 eV on average, and was usually too wide.", "Coordinates of k are in the reciprocal axes of the conventional cell.", "The remaining notes are on the crystal's structure and ground state.", "The gap in r²SCAN+rVV10 is typically 20 to 30% too narrow, by our tests.", "With spin–orbit coupling a gap in r²SCAN+rVV10 is usually too narrow, so it needn't be nearer the real one than the gap without."], "caution": "Some of these results are doubtful; see the notes after them.", "structure": {"cell": {"a": 6.561, "b": 6.545, "c": 8.273, "beta": 108.36}, "sites": [["Sr", "2e", 0.2227, 0.25, 0.048], ["Pb", "2e", 0.2553, 0.25, 0.5662], ["Si", "2e", 0.7802, 0.25, 0.2084], ["S", "2e", 0.5834, 0.25, 0.3654], ["S", "2e", 0.6268, 0.25, 0.9424], ["S", "4f", 0.0012, 0.4994, 0.7289]], "relaxed_in": "r²SCAN+rVV10", "starting_structure": "a calculated one from the Alexandria database"}, "values": {"refractive_index_at_long_wavelengths": 2.45, "electronic_permittivity": 6.0, "refractive_index_at_589_nm": 2.59, "refractive_index_at_589_nm_by_polarisation": {"at 5° from a": 2.52, "along b": 2.61, "nearly perpendicular to the ab plane": 2.64}, "birefringence_at_long_wavelengths": 0.097, "birefringence_at_589_nm": 0.12, "abbe_number": 13, "onset_of_direct_absorption_at_1_per_μm_eV": 3.39, "onset_above_band_gap_eV": 0.33, "onset_of_direct_absorption_at_10_per_μm_eV": 3.7, "direct_absorption_at_589_nm_per_μm": 0, "efficiency_of_an_ideal_solar_cell_0.5_μm_thick_by_direct_absorption_percent": 2.0}, "ground_state": {"method": "r²SCAN+rVV10", "program": "dft", "energy_above_hull_meV_per_atom": 14, "magnetic_order": "none"}, "notes_on_the_results": {"notes": ["Every transition is moved up by 0.52 eV, which makes the least direct gap 3.09 eV, as in HSE06. The band gap in HSE06 is 3.06 eV, and without phonons nothing is absorbed between the two.", "The transition across r²SCAN+rVV10's least direct gap, at a point near k = (0.08, 0, −0.05), is forbidden or nearly so: its Kane energy 2|p|²/m is under 0.01 eV. The first transition at that point whose mean Kane energy is 1 eV or more lies 0.60 eV higher.", "Direct absorption that is under 1 per μm, but can still matter in a thick piece, begins at the least direct gap of 3.09 eV.", "Some polarisation reaches 1 per μm at 3.22 eV, and at 3.56 eV all of them do, a spread of 0.35 eV. The first polarisation lies along b and the last at 31° from c, 90° apart.", "Up to 10 eV, the mean ε₂, smoothed by 0.1 eV, has peaks of 10 at 5.1 eV and 8.9 at 6.4 eV.", "Sunlight (AM1.5G) offers 1.5 mA/cm² above the band gap of 3.06 eV, of which a film 500 nm thick on a mirror, with no reflection at its front, absorbs 0.8. With only the radiative loss of a perfect absorber with that gap, a film's efficiency would be 2.0%.", "Spin–orbit coupling, which is left out, narrows the least direct gap by 0.36 eV, and may move the onsets by as much. The Abbe number would be lower, with the edge so near to blue light. A solar cell's efficiency could be far from this one."]}, "run_times": {"this_property": ["HSE06 single point with band energies (14 atoms, 30 k-points, bands at 8 k-points): 29 s on 16 vCPUs (Intel Xeon).", "r²SCAN+rVV10 single point with independent-particle optics (14 atoms, 60 k-points, 30-point k-mesh for the optics, 125 bands, k·p interpolation between the k-points): 1.8 min on 4 vCPUs (Intel Xeon).", "r²SCAN+rVV10 single point with independent-particle optics (14 atoms, 60 k-points, 1 k-point for the optics, 38 empty bands): 47 s on 4 vCPUs (Intel Xeon).", "Together these used 18 vCPU-minutes."]}}